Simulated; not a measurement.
{"formula": "CrN", "space_group": "Pmmn", "property": "the elastic constants, and the bulk, shear and Young's moduli", "method": {"name": "small strains, starting from the crystal as relaxed in RPBE", "program": "our DFT code", "run_in": "RPBE", "as_run": ["Our DFT code strained the relaxed crystal, in RPBE."], "by_quantity": ["elastic constant C₁₁, elastic constant C₁₂, elastic constant C₁₃, elastic constant C₃₃, elastic constant C₄₄, elastic constant C₆₆: RPBE; in the listed cell's axes, as a mean over any domains of the calculated Pmmn structure"], "in_general": "The cell is strained slightly along each independent direction, its atoms are relaxed, and the elastic constants are read from the stresses, in the ground state's own method and magnetic order. The moduli are Hill's means for a dense polycrystal at 0 K. They say how a perfect crystal gives at first, and nothing of when it yields or breaks. Our DFT code, VASP or ABINIT gives the forces and stresses, and our own scripts fit the constants to them. Outside our DFT code they also relax the atoms, and they correct VASP's stress for its cutoff."}, "notes": ["Our DFT code strained the relaxed crystal, in RPBE."], "values": {"bulk_modulus_in_GPa": 232, "shear_modulus_in_GPa": 150, "Young's_modulus_in_GPa": 370}, "structure": {"origin_choice": 2, "cell": {"a": 3.017, "b": 4.136, "c": 2.887}, "sites": [["Cr", "2a", 0.25, 0.25, 0.2099], ["N", "2b", 0.25, 0.75, 0.2825]], "relaxed_in": "RPBE", "starting_structure": "a measured one from the Crystallography Open Database"}, "notes_on_the_results": {"notes": ["Elastic constants in GPa (atoms relaxed under strains of about 2%, x along a and y in the plane of a and b): C₁₁ = 493, C₁₂ = 99.0, C₁₃ = 170, C₂₂ = 467, C₂₃ = 91.8, C₃₃ = 411, C₄₄ = 107, C₅₅ = 202, C₆₆ = 129.", "A polycrystal, by Hill's mean: bulk modulus 232 GPa, shear modulus 150 GPa, Young's modulus 370 GPa, Poisson's ratio 0.23."]}, "run_times": {"this_calculation": ["Our DFT code, RPBE relaxation in a fixed cell for the elastic constants, 7 runs (8 atoms, 4,224 k-points, spin-polarised): from 2.1 min (4 steps) to 10 min (5 steps) on 16 vCPUs (Intel Xeon), summing to 45 min."]}}